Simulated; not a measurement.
{"formula": "MgInF5", "space_group": "C2/c", "property": "shifts of the vibrations at Γ with pressure", "method": {"name": "harmonic modes at Γ, from force constants by perturbation theory in r²SCAN, in cells with 2% less and more volume, with the shape and atoms relaxed", "program": "The DFT code, with our own scripts for the modes and their slopes", "known_error": "In our tests on 14 insulators without moments, half of 62 measured slopes, all under 10 cm⁻¹ per GPa, were met within 0.4, and nine in ten within 1.1."}, "notes": ["A Grüneisen parameter is −d ln ν/d ln V, and a slope is that times the frequency over the bulk modulus, both at zero pressure and 0 K.", "In our tests, two codes' Grüneisen parameters differed by up to 0.15 for lines above 170 cm⁻¹, and mostly by up to 0.4 for those from 90 to 150, and none under 90 was compared. For a line near 90 cm⁻¹ that pressure softens fast, they were −5.9 and −4.4.", "Polar modes are taken at their transverse frequencies.", "The cell's angles change too, so the axes' changes needn't add up to the volume's.", "The remaining notes are on the crystal's structure and ground state.", "The gap of a halide in r²SCAN is typically 25 to 35% too narrow, by our tests."], "structure": {"cell": {"a": 8.659, "b": 6.379, "c": 7.274, "beta": 114.39}, "sites": [["Mg", "4a", 0, 0, 0], ["In", "4e", 0, 0.4472, 0.25], ["F", "4e", 0, 0.1085, 0.25], ["F", "8f", 0.0168, 0.3102, 0.9618], ["F", "8f", 0.2452, 0.0404, 0.6316]], "relaxed_in": "r²SCAN", "starting_structure": "a calculated one from the Alexandria database"}, "values": {"highest_mode_slope_cm-1_per_GPa": 8.5, "highest_mode_gruneisen_parameter": 1.34, "least_gruneisen_parameter_of_modes_from_50_cm-1": -11.5, "modes": [{"frequency_cm-1": 53, "symmetry": "Bg", "allowed_in": "Raman", "gruneisen_parameter": -11.5, "slope_cm-1_per_GPa": -6.5, "kinetic_energy_and_motion": "F 99%"}, {"frequency_cm-1": 81, "symmetry": "Bg", "allowed_in": "Raman", "gruneisen_parameter": -6.5, "slope_cm-1_per_GPa": -5.6, "kinetic_energy_and_motion": "F 95%"}, {"frequency_cm-1": 105, "symmetry": "Ag", "allowed_in": "Raman", "gruneisen_parameter": -1.4, "slope_cm-1_per_GPa": -1.6, "kinetic_energy_and_motion": "F 100%"}, {"frequency_cm-1": 110, "symmetry": "Bu", "allowed_in": "infrared", "gruneisen_parameter": -0.9, "slope_cm-1_per_GPa": -1.1, "kinetic_energy_and_motion": "F 77%, In 21%"}, {"frequency_cm-1": 117, "symmetry": "Au", "allowed_in": "infrared", "gruneisen_parameter": -0.9, "slope_cm-1_per_GPa": -1.1, "kinetic_energy_and_motion": "F 98%"}, {"frequency_cm-1": 118, "symmetry": "Bu", "allowed_in": "infrared", "gruneisen_parameter": -0.6, "slope_cm-1_per_GPa": -0.7, "kinetic_energy_and_motion": "F 76%, In 18%"}, {"frequency_cm-1": 141, "symmetry": "Ag", "allowed_in": "Raman", "gruneisen_parameter": 0.7, "slope_cm-1_per_GPa": 1.0, "kinetic_energy_and_motion": "In 64%, F 36%"}, {"frequency_cm-1": 147, "symmetry": "Au", "allowed_in": "infrared", "gruneisen_parameter": -1.3, "slope_cm-1_per_GPa": -2.1, "kinetic_energy_and_motion": "F 84%"}, {"frequency_cm-1": 161, "symmetry": "Ag", "allowed_in": "Raman", "gruneisen_parameter": 0.0, "slope_cm-1_per_GPa": -0.1, "kinetic_energy_and_motion": "F 75%, In 25%"}, {"frequency_cm-1": 167, "symmetry": "Bg", "allowed_in": "Raman", "gruneisen_parameter": 1.3, "slope_cm-1_per_GPa": 2.3, "kinetic_energy_and_motion": "In 79%, F 21%"}, {"frequency_cm-1": 176, "symmetry": "Bg", "allowed_in": "Raman", "gruneisen_parameter": 1.8, "slope_cm-1_per_GPa": 3.4, "kinetic_energy_and_motion": "In 72%, F 28%; stretches In–F"}, {"frequency_cm-1": 181, "symmetry": "Bu", "allowed_in": "infrared", "gruneisen_parameter": 1.43, "slope_cm-1_per_GPa": 2.8, "kinetic_energy_and_motion": "F 93%; stretches In–F"}, {"frequency_cm-1": 201, "symmetry": "Bu", "allowed_in": "infrared", "gruneisen_parameter": 0.48, "slope_cm-1_per_GPa": 1.0, "kinetic_energy_and_motion": "F 59%, Mg 32%"}, {"frequency_cm-1": 209, "symmetry": "Au", "allowed_in": "infrared", "gruneisen_parameter": 0.34, "slope_cm-1_per_GPa": 0.8, "kinetic_energy_and_motion": "F 93%"}, {"frequency_cm-1": 214, "symmetry": "Ag", "allowed_in": "Raman", "gruneisen_parameter": 0.6, "slope_cm-1_per_GPa": 1.4, "kinetic_energy_and_motion": "F 97%"}, {"frequency_cm-1": 220, "symmetry": "Bu", "allowed_in": "infrared", "gruneisen_parameter": 0.2, "slope_cm-1_per_GPa": 0.5, "kinetic_energy_and_motion": "F 77%, Mg 20%"}, {"frequency_cm-1": 237, "symmetry": "Bu", "allowed_in": "infrared", "gruneisen_parameter": 0.08, "slope_cm-1_per_GPa": 0.2, "kinetic_energy_and_motion": "F 78%, In 19%"}, {"frequency_cm-1": 239, "symmetry": "Bg", "allowed_in": "Raman", "gruneisen_parameter": 0.95, "slope_cm-1_per_GPa": 2.4, "kinetic_energy_and_motion": "F 96%"}, {"frequency_cm-1": 261, "symmetry": "Bg", "allowed_in": "Raman", "gruneisen_parameter": 0.99, "slope_cm-1_per_GPa": 2.8, "kinetic_energy_and_motion": "F 89%"}, {"frequency_cm-1": 262, "symmetry": "Ag", "allowed_in": "Raman", "gruneisen_parameter": 1.9, "slope_cm-1_per_GPa": 5.3, "kinetic_energy_and_motion": "F 96%; stretches In–F"}, {"frequency_cm-1": 265, "symmetry": "Au", "allowed_in": "infrared", "gruneisen_parameter": 2.0, "slope_cm-1_per_GPa": 5.6, "kinetic_energy_and_motion": "F 84%; stretches In–F"}, {"frequency_cm-1": 266, "symmetry": "Bg", "allowed_in": "Raman", "gruneisen_parameter": 0.77, "slope_cm-1_per_GPa": 2.2, "kinetic_energy_and_motion": "F 88%"}, {"frequency_cm-1": 311, "symmetry": "Au", "allowed_in": "infrared", "gruneisen_parameter": 1.28, "slope_cm-1_per_GPa": 4.2, "kinetic_energy_and_motion": "Mg 72%, F 17%"}, {"frequency_cm-1": 329, "symmetry": "Bu", "allowed_in": "infrared", "gruneisen_parameter": 1.17, "slope_cm-1_per_GPa": 4.1, "kinetic_energy_and_motion": "Mg 77%, F 22%; stretches Mg–F"}, {"frequency_cm-1": 332, "symmetry": "Au", "allowed_in": "infrared", "gruneisen_parameter": 1.32, "slope_cm-1_per_GPa": 4.7, "kinetic_energy_and_motion": "Mg 52%, F 34%"}, {"frequency_cm-1": 364, "symmetry": "Au", "allowed_in": "infrared", "gruneisen_parameter": 0.96, "slope_cm-1_per_GPa": 3.7, "kinetic_energy_and_motion": "F 65%, Mg 33%; stretches In–F"}, {"frequency_cm-1": 366, "symmetry": "Bu", "allowed_in": "infrared", "gruneisen_parameter": 1.45, "slope_cm-1_per_GPa": 5.7, "kinetic_energy_and_motion": "Mg 79%, In 16%; stretches Mg–F"}, {"frequency_cm-1": 370, "symmetry": "Ag", "allowed_in": "Raman", "gruneisen_parameter": 1.55, "slope_cm-1_per_GPa": 6.1, "kinetic_energy_and_motion": "F 98%; stretches In–F"}, {"frequency_cm-1": 419, "symmetry": "Bu", "allowed_in": "infrared", "gruneisen_parameter": 2.2, "slope_cm-1_per_GPa": 9.8, "kinetic_energy_and_motion": "F 80%, Mg 18%; stretches Mg–F and In–F"}, {"frequency_cm-1": 420, "symmetry": "Bg", "allowed_in": "Raman", "gruneisen_parameter": 1.86, "slope_cm-1_per_GPa": 8.3, "kinetic_energy_and_motion": "F 99%; stretches Mg–F and In–F"}, {"frequency_cm-1": 439, "symmetry": "Au", "allowed_in": "infrared", "gruneisen_parameter": 2.18, "slope_cm-1_per_GPa": 10.2, "kinetic_energy_and_motion": "F 72%, Mg 27%; stretches Mg–F and In–F"}, {"frequency_cm-1": 451, "symmetry": "Ag", "allowed_in": "Raman", "gruneisen_parameter": 1.66, "slope_cm-1_per_GPa": 8.0, "kinetic_energy_and_motion": "F 97%; stretches In–F"}, {"frequency_cm-1": 476, "symmetry": "Au", "allowed_in": "infrared", "gruneisen_parameter": 1.79, "slope_cm-1_per_GPa": 9.1, "kinetic_energy_and_motion": "Mg 73%, F 25%; stretches Mg–F"}, {"frequency_cm-1": 499, "symmetry": "Bg", "allowed_in": "Raman", "gruneisen_parameter": 1.63, "slope_cm-1_per_GPa": 8.6, "kinetic_energy_and_motion": "F 95%; stretches Mg–F and In–F"}, {"frequency_cm-1": 567, "symmetry": "Bu", "allowed_in": "infrared", "gruneisen_parameter": 2.38, "slope_cm-1_per_GPa": 14.4, "kinetic_energy_and_motion": "F 70%, Mg 30%; stretches Mg–F"}, {"frequency_cm-1": 568, "symmetry": "Ag", "allowed_in": "Raman", "gruneisen_parameter": 1.28, "slope_cm-1_per_GPa": 7.8, "kinetic_energy_and_motion": "F 100%; stretches In–F and Mg–F"}, {"frequency_cm-1": 586, "symmetry": "Au", "allowed_in": "infrared", "gruneisen_parameter": 1.57, "slope_cm-1_per_GPa": 9.8, "kinetic_energy_and_motion": "F 86%; stretches Mg–F and In–F"}, {"frequency_cm-1": 586, "symmetry": "Bu", "allowed_in": "infrared", "gruneisen_parameter": 1.66, "slope_cm-1_per_GPa": 10.4, "kinetic_energy_and_motion": "F 83%; stretches In–F and Mg–F"}, {"frequency_cm-1": 595, "symmetry": "Bg", "allowed_in": "Raman", "gruneisen_parameter": 1.34, "slope_cm-1_per_GPa": 8.5, "kinetic_energy_and_motion": "F 90%; stretches In–F"}], "bulk_modulus_GPa": 94, "percent_change_of_axes_for_1_percent_of_volume": {"a": 0.34, "b": 0.34, "c": 0.36}}, "ground_state": {"method": "r²SCAN", "program": "dft", "energy_above_hull_meV_per_atom": 21, "magnetic_order": "none"}, "notes_on_the_results": {"notes": ["A separate calculation of its harmonic spectrum, by frozen waves, found no imaginary mode at its own wavevectors."]}, "run_times": {"this_property": ["r²SCAN relaxation in a fixed cell, 7 runs (14 atoms, 245 k-points): from 9 s (1 step) to 21 s (5 steps) on 16 vCPUs (AMD EPYC), summing to 1.7 min.", "r²SCAN DFPT Γ-point phonons with their ground state, 3 runs (14 atoms, 60 k-points): 27 to 50 s each on 16 vCPUs (Intel Xeon), summing to 2.1 min.", "Together these used 61 vCPU-minutes."]}}